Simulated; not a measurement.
{"material": "amorphous Ta₀.₆Si₀.₄O₂.₃ on Ge", "family": "amorphous insulators on silicon, germanium and other cubic channels", "design": {"channel": "Ge", "host": "Ta", "guest": "Si", "share": 0.4, "nitrogen": 0}, "what": "band alignment of amorphous Ta₀.₆Si₀.₄O₂.₃ and Ge(001), as the mean of 10 stacks", "method": "A stack is periodic, with two abrupt interfaces on Ge(001), and has no native oxide, interlayer, hydrogen or fixed charge. The insulator has just enough extra anions to take the electrons of the faces' cut bonds. The insulator was melted and quenched between the faces by the learned potential PET-MAD, with every mass set to 25 u, under restraints that keep the channel whole, its back bonds free of anions, the anions apart and the film unpolarised. Then r²SCAN relaxed it for up to about eight steps at one k-point, with the channel's inner planes held, and lined up the two sides by the potentials at their atoms. The insulator's edges are medians over 6 cells of the glass alone, which PET-MAD quenched and r²SCAN relaxed. They are from PBE0 with 1/ε∞ of exact exchange, in one snapshot of PET-MAD's zero-point and 300 K vibrations. The channel's edges are HSE06's at r²SCAN's lattice, with the valence edge raised as spin–orbit coupling raises r²SCAN's. The code is our DFT code, but for the channel's lattice and spin–orbit shift and the glass's ε∞, which are VASP's. The optical permittivity is from r²SCAN in VASP.", "check_against_measurements": {"summary": "This method failed its check, against internal photoemission from one group on 12 channels and photoemission from seven groups on silicon. Between channels, a change in the insulator's conduction edge over the channel's valence edge was 0.68 eV off (root mean square), where 0.5 was allowed and predicting no change gives 0.70. A change of insulator was 0.69 eV off for electrons, against 0.64, and 0.87 for holes, against 0.92. Without silica, both were about twice as far off as predicting no change. Against internal photoemission, the conduction edges of insulators other than silica lay 0.5 eV too low on silicon, on average, and 0.5 eV too high on germanium. Barriers for holes were 0.7 eV too high on average, and Al₂O₃'s and HfO₂'s on silicon 0.9 to 2.3 eV too high. Nine of the alloy channels weren't compared, SiGe among them. The channel's gap, which the barrier for electrons subtracts, is unchecked, as are the density, the permittivity and the bonds.", "properties": {}}, "caveats": ["The potential feels no long-range field, and it sets where the ions near the interface end up, and so the interface's dipole. Melting eight pairs again in r²SCAN moved their mean barriers by up to 0.7 eV, and the standard errors leave that out.", "A stack has a gap if r²SCAN gives it over 0.3 eV at its one k-point. The others are averaged in, and the mean is unsound if they are the majority.", "By our own rule, a cell is partly crystallised if its cations' strongest Bragg peak is over half a perfect crystal's. Glassy ones have 0.15 to 0.4 of it, and some lie between.", "The hybrid's gaps of these glasses can miss those of real films by about 2 eV either way. Silica's is 9.9 eV against a measured 8.9 (Afanas'ev and Stesmans, 2000)."], "percent_of_stacks_with_a_gap": 100.0, "channel_gap_ev": 0.618, "values": {"electron_barrier_ev": 2.272, "hole_barrier_ev": 3.49, "insulator_gap_ev": 6.379, "density_g_cm3": 5.042, "optical_permittivity": 3.119}, "standard_errors_of_sampling": {"electron_barrier_ev": 0.122, "hole_barrier_ev": 0.123, "insulator_gap_ev": 0.055, "density_g_cm3": 0.036, "optical_permittivity": 0.009}, "standard_deviation_between_stacks_ev": 0.327, "with_the_glass_edges_from": {"r2scan": {"electron_barrier_ev": 1.433, "hole_barrier_ev": 2.188}, "hse06": {"electron_barrier_ev": 1.776, "hole_barrier_ev": 2.931}, "dielectric_dependent_pbe0_at_rest": {"electron_barrier_ev": 2.382, "hole_barrier_ev": 3.776}}, "partly_crystallised_but_counted_with_the_rest": {"stacks": "0 of 10", "cells_of_the_glass": "0 of 6"}, "definitions": "The barrier for holes is the channel's valence edge less the insulator's, and that for electrons is the insulator's conduction edge less the channel's. By our own rule, the glass's valence edge passes over one filled level for every 20 anions, which in oxides usually puts it 0.2 to 0.7 eV under the highest, and with nitrogen can put it further. Its conduction edge passes over up to as many empty levels that are spread over fewer than ten atoms.", "run_times": ["r²SCAN and HSE06 on the channel's crystal in our DFT code (8 atoms): 44 s on 16 vCPUs (Intel Xeon).", "melt, quench and vibrations of the glass with PET-MAD, 6 runs (99 atoms): 1,942 to 2,043 s each on 4 vCPUs (AMD EPYC).", "r²SCAN relaxation of the glass in our DFT code, 6 runs (99 atoms): 217 to 488 s each on 16 vCPUs (AMD EPYC, Intel Xeon).", "levels of the glass in our DFT code, once with HSE06 and twice with dielectric-dependent PBE0, 6 runs (99 atoms): 219 to 528 s each on 16 vCPUs (AMD EPYC, Intel Xeon).", "melt and quench of the insulator on the channel with PET-MAD, 10 runs (236 atoms): 1,180 to 1,805 s each on 16 vCPUs (AMD EPYC).", "r²SCAN relaxation of the stack in our DFT code, 10 runs (236 atoms): 239 to 751 s each on 16 vCPUs (AMD EPYC, Intel Xeon)."]}